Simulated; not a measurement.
{"material": "amorphous Sc₀.₆La₀.₄O₁.₅ on monolayer MoS₂", "family": "amorphous insulators on monolayer channels", "design": {"channel": "MoS2", "host": "Sc", "guest": "La", "share": 0.4, "nitrogen": 0}, "what": "one periodic stack of amorphous Sc₀.₆La₀.₄O₁.₅ and monolayer MoS₂, with two interfaces", "formula": "La18Mo12Sc26H8O70S24", "method": "A stack is periodic, with one perfect trigonal prismatic sheet of 12 formula units between the two faces of a film of the insulator. The film was melted and quenched alone by the learned potential PET-MAD, with every mass set to 25 u, and four hydrogens on each face, which extra anions balance (two H₂O in an oxide). Restraints kept it within 21 Å, the anions apart, and each hydrogen on an anion near its face. That potential, with D3's dispersion, laid the sheet on the film and set the stack's height. Then r²SCAN+rVV10 relaxed its atoms for up to about eight steps at Γ, and r²SCAN at one other k-point lined up the sheet and the film's middle by the potentials at their atoms. The insulator's edges are medians over 6 cells of the glass alone, which PET-MAD quenched and r²SCAN relaxed. They are from PBE0 with 1/ε∞ of exact exchange, in one snapshot of PET-MAD's zero-point and 300 K vibrations. The sheet is cut from the 2H crystal, as r²SCAN+rVV10 relaxes that. Its edges are the free sheet's in HSE06, each moved as spin–orbit coupling moves r²SCAN's. The code is our DFT code, but for the crystal, the spin–orbit shifts and the glass's ε∞, which are VASP's.", "check_against_measurements": {"summary": "This method failed its check, against 20 barriers for holes by photoemission on MoS₂ and WS₂ of one or more layers. A change of insulator was 1.31 eV off (root mean square), where 0.5 was allowed and predicting no change gives 1.28. The values were 1.0 eV off, and the worst, one each of TiO₂ and ZnO, 2.5 eV. Three changes of channel on silica were 0.95 eV off, against 0.57. Six conduction edges by internal photoemission were from 0.4 eV too low to 1.4 eV too high. These figures are from before hydrogen was tethered to the anions in the melt. The channel's gap, which the barrier for electrons subtracts, is unchecked, as are the density, the permittivity and the bonds.", "properties": {}}, "caveats": ["The barriers rest on the dipoles of the film's faces, which the potential and the assumed amount of hydrogen set, and the standard errors leave that out. The potential feels no long-range field, and nothing keeps a film unpolarised. So a stack's barriers are for the film's middle, between faces whose own can differ by 2 eV. An insulator that is grown on a sheet may meet it quite differently, and its screening of the sheet's gap isn't included.", "A stack has a gap if r²SCAN gives it over 0.3 eV at its one k-point. The others are averaged in, and the mean is unsound if they are the majority.", "By our own rule, a cell is partly crystallised if its cations' strongest Bragg peak is over half a perfect crystal's. Glassy ones have 0.15 to 0.4 of it, and some lie between.", "The hybrid's gaps of these glasses can miss those of real films by about 2 eV either way. Silica's is 9.9 eV against a measured 8.9 (Afanas'ev and Stesmans, 2000).", "The quick quench leaves defects in some films, such as molecules of water, or silicon with under four anions."], "this_stack": {"electron_barrier_ev": 3.64, "hole_barrier_ev": -0.106, "r2scan_gap_at_one_k_point_ev": 0.887}, "mean_of_all_stacks": {"electron_barrier_ev": 3.569, "hole_barrier_ev": -0.037, "percent_with_a_gap": 100.0}, "partly_crystallised": false, "strongest_bragg_peak_of_the_cations": 0.357, "closest_pair_across_without_hydrogen": {"atoms": "S–O", "angstrom": 2.93}, "hydrogens_on_no_anion": 0, "oxygens_with_two_or_more_hydrogens": 0, "quench_ps": 13.8, "structure_from_learned_potential": {"lattice_angstrom": [[11.0, 0.0, 0.0], [-5.5, 9.526, 0.0], [0.0, 0.0, 26.328]], "sites_fractional": [["Mo", 0.1687, 0.6754, 0.0324], ["S", 0.835, 0.3432, 0.9735], ["S", 0.8339, 0.3419, 0.0923], ["Mo", 0.3353, 0.0098, 0.0325], ["S", 0.0012, 0.6779, 0.9749], ["S", 0.0029, 0.6762, 0.0916], ["Mo", 0.1697, 0.1761, 0.0332], ["S", 0.8369, 0.8424, 0.9744], ["S", 0.835, 0.8428, 0.0924], ["Mo", 0.3351, 0.5084, 0.0322], ["S", 0.0029, 0.1771, 0.9749], ["S", 0.0016, 0.176, 0.0922], ["Mo", 0.5023, 0.8422, 0.032], ["S", 0.1671, 0.5077, 0.9736], ["S", 0.1689, 0.5097, 0.0916], ["Mo", 0.5014, 0.342, 0.0324], ["S", 0.1674, 0.0097, 0.9743], ["S", 0.1701, 0.0102, 0.0925], ["Mo", 0.6693, 0.6757, 0.033], ["S", 0.3347, 0.3416, 0.9733], ["S", 0.3362, 0.3435, 0.0917], ["Mo", 0.8352, 0.0088, 0.0332], ["S", 0.5036, 0.6753, 0.9732], ["S", 0.5017, 0.6762, 0.0914], ["Mo", 0.6686, 0.1771, 0.0325], ["S", 0.3351, 0.8424, 0.9732], ["S", 0.3359, 0.8426, 0.0911], ["Mo", 0.8347, 0.5083, 0.0332], ["S", 0.5022, 0.1766, 0.9734], ["S", 0.5021, 0.1766, 0.0915], ["Mo", 0.0028, 0.8441, 0.0338], ["S", 0.669, 0.5087, 0.9739], ["S", 0.6677, 0.5086, 0.0919], ["Mo", 0.0005, 0.343, 0.0331], ["S", 0.6696, 0.0111, 0.9739], ["S", 0.668, 0.0096, 0.0914], ["Sc", 0.3473, 0.0626, 0.7924], ["O", 0.4762, 0.248, 0.6508], ["O", 0.7751, 0.4459, 0.8142], ["O", 0.1681, 0.3139, 0.5394], ["O", 0.7369, 0.7518, 0.3585], ["La", 0.2693, 0.5189, 0.4791], ["La", 0.2241, 0.7746, 0.5779], ["La", 0.9194, 0.1758, 0.5105], ["O", 0.3368, 0.0954, 0.4599], ["O", 0.7282, 0.3864, 0.6035], ["La", 0.8392, 0.027, 0.8706], ["O", 0.2856, 0.0551, 0.7183], ["Sc", 0.2303, 0.8782, 0.448], ["O", 0.1707, 0.4171, 0.3979], ["O", 0.967, 0.6346, 0.2135], ["La", 0.5584, 0.9246, 0.7605], ["O", 0.7637, 0.0633, 0.7957], ["Sc", 0.5587, 0.3692, 0.8083], ["O", 0.5184, 0.5193, 0.5479], ["O", 0.0758, 0.1213, 0.8532], ["La", 0.0657, 0.8433, 0.7067], ["O", 0.6682, 0.1224, 0.5073], ["Sc", 0.5316, 0.6673, 0.8487], ["O", 0.3709, 0.3744, 0.454], ["O", 0.7533, 0.8016, 0.8476], ["Sc", 0.7809, 0.2541, 0.8073], ["O", 0.7749, 0.9585, 0.4545], ["O", 0.3195, 0.5629, 0.8656], ["O", 0.0059, 0.8437, 0.4097], ["La", 0.8442, 0.6551, 0.8626], ["O", 0.37, 0.6722, 0.5584], ["O", 0.0917, 0.8425, 0.5029], ["O", 0.0934, 0.888, 0.6187], ["O", 0.2038, 0.1363, 0.3596], ["Sc", 0.5529, 0.7303, 0.3819], ["Sc", 0.1427, 0.3555, 0.6124], ["La", 0.0387, 0.508, 0.3747], ["O", 0.9718, 0.6298, 0.5663], ["Sc", 0.8247, 0.6361, 0.382], ["O", 0.3051, 0.9463, 0.3693], ["O", 0.543, 0.7729, 0.6768], ["O", 0.3315, 0.4769, 0.6534], ["O", 0.6369, 0.5746, 0.6374], ["O", 0.5578, 0.1729, 0.7982], ["Sc", 0.7452, 0.0779, 0.3953], ["O", 0.8567, 0.8662, 0.6774], ["O", 0.8736, 0.3393, 0.7444], ["O", 0.0691, 0.1194, 0.4569], ["O", 0.9977, 0.7395, 0.7938], ["O", 0.0182, 0.5671, 0.8661], ["O", 0.5957, 0.3378, 0.5022], ["O", 0.8612, 0.5043, 0.4252], ["Sc", 0.9201, 0.4315, 0.586], ["O", 0.4415, 0.9994, 0.5872], ["La", 0.5727, 0.8655, 0.5108], ["La", 0.449, 0.2343, 0.3853], ["O", 0.9597, 0.9842, 0.5493], ["O", 0.9053, 0.0974, 0.3473], ["O", 0.2729, 0.8219, 0.6667], ["O", 0.6752, 0.8327, 0.5833], ["Sc", 0.9366, 0.899, 0.4716], ["Sc", 0.5446, 0.3704, 0.5826], ["O", 0.3432, 0.2526, 0.7961], ["O", 0.6071, 0.4966, 0.3967], ["O", 0.5235, 0.8625, 0.8605], ["La", 0.7647, 0.0058, 0.6437], ["O", 0.5754, 0.4333, 0.7371], ["Sc", 0.1377, 0.0683, 0.5914], ["Sc", 0.747, 0.3068, 0.461], ["Sc", 0.799, 0.9088, 0.3111], ["O", 0.1331, 0.185, 0.6477], ["Sc", 0.5797, 0.5163, 0.4735], ["La", 0.2832, 0.6373, 0.6992], ["O", 0.3376, 0.1782, 0.5587], ["O", 0.2529, 0.9656, 0.8599], ["O", 0.7637, 0.5348, 0.3145], ["O", 0.1566, 0.5558, 0.7749], ["Sc", 0.9037, 0.6895, 0.2707], ["Sc", 0.9635, 0.5453, 0.7714], ["O", 0.6257, 0.9162, 0.3482], ["O", 0.9374, 0.2831, 0.8562], ["O", 0.3358, 0.8722, 0.7764], ["O", 0.7037, 0.7102, 0.2574], ["Sc", 0.4229, 0.0365, 0.6589], ["Sc", 0.47, 0.1009, 0.5192], ["Sc", 0.0837, 0.2078, 0.3881], ["O", 0.4526, 0.3304, 0.3004], ["Sc", 0.1081, 0.924, 0.3451], ["La", 0.6692, 0.6728, 0.7182], ["O", 0.9172, 0.2371, 0.6013], ["Sc", 0.4982, 0.636, 0.6069], ["Sc", 0.964, 0.6226, 0.489], ["Sc", 0.5792, 0.538, 0.3134], ["O", 0.9713, 0.8971, 0.2905], ["O", 0.1109, 0.5203, 0.6253], ["O", 0.3795, 0.8938, 0.4938], ["O", 0.6097, 0.078, 0.6865], ["O", 0.8001, 0.6828, 0.4888], ["O", 0.9079, 0.5961, 0.7038], ["O", 0.0264, 0.7017, 0.3338], ["La", 0.3377, 0.2885, 0.7038], ["Sc", 0.259, 0.2095, 0.4926], ["La", 0.2502, 0.7343, 0.8477], ["O", 0.4992, 0.6694, 0.4556], ["O", 0.8989, 0.2587, 0.4274], ["O", 0.9288, 0.4122, 0.5116], ["La", 0.1636, 0.3669, 0.8295], ["O", 0.4999, 0.6831, 0.7755], ["La", 0.8453, 0.7414, 0.5884], ["O", 0.4461, 0.5984, 0.3318], ["O", 0.1447, 0.653, 0.447], ["O", 0.6293, 0.1819, 0.4032], ["La", 0.7125, 0.3555, 0.6898], ["O", 0.5889, 0.5216, 0.8544], ["H", 0.3595, 0.9116, 0.3527], ["H", 0.0025, 0.6273, 0.1814], ["H", 0.3536, 0.2934, 0.2952], ["H", 0.6683, 0.705, 0.2236], ["H", 0.9802, 0.4696, 0.8763], ["H", 0.2661, 0.0116, 0.8922], ["H", 0.1338, 0.0784, 0.8515], ["H", 0.5278, 0.9073, 0.8925]]}, "structure_after_r2scan": {"lattice_angstrom": [[11.0, 0.0, 0.0], [-5.5, 9.526, 0.0], [0.0, 0.0, 26.328]], "sites_fractional": [["Mo", 0.2041, 0.7358, 0.0386], ["S", 0.8699, 0.4025, 0.9802], ["S", 0.8714, 0.4032, 0.0989], ["Mo", 0.3719, 0.0698, 0.039], ["S", 0.0373, 0.7377, 0.9798], ["S", 0.0395, 0.7369, 0.0985], ["Mo", 0.205, 0.2366, 0.0391], ["S", 0.8725, 0.9022, 0.9808], ["S", 0.8717, 0.9033, 0.099], ["Mo", 0.3706, 0.5687, 0.0389], ["S", 0.0384, 0.237, 0.9797], ["S", 0.0381, 0.2366, 0.0984], ["Mo", 0.5376, 0.9014, 0.0388], ["S", 0.204, 0.5688, 0.9795], ["S", 0.204, 0.5697, 0.0982], ["Mo", 0.5377, 0.4027, 0.0391], ["S", 0.205, 0.0699, 0.98], ["S", 0.2062, 0.0707, 0.0988], ["Mo", 0.7047, 0.7359, 0.0396], ["S", 0.3711, 0.4025, 0.9794], ["S", 0.3713, 0.403, 0.0984], ["Mo", 0.8718, 0.0699, 0.0393], ["S", 0.5382, 0.7341, 0.9796], ["S", 0.5371, 0.7353, 0.0985], ["Mo", 0.7044, 0.2368, 0.0395], ["S", 0.3715, 0.9026, 0.9794], ["S", 0.3712, 0.9021, 0.098], ["Mo", 0.8722, 0.57, 0.0396], ["S", 0.5382, 0.2367, 0.9796], ["S", 0.5376, 0.2364, 0.0986], ["Mo", 0.0394, 0.9037, 0.0398], ["S", 0.7052, 0.5698, 0.9803], ["S", 0.705, 0.5693, 0.0989], ["Mo", 0.0371, 0.403, 0.039], ["S", 0.7041, 0.0699, 0.98], ["S", 0.704, 0.0686, 0.0983], ["Sc", 0.3365, 0.0479, 0.7925], ["O", 0.4599, 0.2275, 0.6479], ["O", 0.7741, 0.4353, 0.8143], ["O", 0.1577, 0.2935, 0.5366], ["O", 0.7321, 0.7359, 0.3551], ["La", 0.2601, 0.5005, 0.4766], ["La", 0.212, 0.7571, 0.5736], ["La", 0.9095, 0.1574, 0.5063], ["O", 0.3254, 0.0753, 0.4569], ["O", 0.7143, 0.3655, 0.6], ["La", 0.8237, 0.0181, 0.8732], ["O", 0.2748, 0.0397, 0.7185], ["Sc", 0.2187, 0.8593, 0.4446], ["O", 0.1612, 0.3974, 0.3946], ["O", 0.9417, 0.618, 0.2002], ["La", 0.5486, 0.9066, 0.7581], ["O", 0.7534, 0.0474, 0.7972], ["Sc", 0.5483, 0.3552, 0.8079], ["O", 0.5092, 0.5026, 0.5446], ["O", 0.0646, 0.1066, 0.8637], ["La", 0.0544, 0.8328, 0.7024], ["O", 0.6567, 0.1032, 0.5043], ["Sc", 0.5273, 0.6556, 0.8519], ["O", 0.3624, 0.355, 0.4502], ["O", 0.747, 0.7894, 0.8632], ["Sc", 0.7708, 0.2407, 0.8056], ["O", 0.7634, 0.9398, 0.4498], ["O", 0.3116, 0.5447, 0.8674], ["O", 0.9973, 0.82, 0.4058], ["La", 0.8418, 0.6405, 0.8623], ["O", 0.3557, 0.6499, 0.5561], ["O", 0.0801, 0.8248, 0.4999], ["O", 0.081, 0.8711, 0.6156], ["O", 0.1936, 0.115, 0.3551], ["Sc", 0.5479, 0.7125, 0.3784], ["Sc", 0.1295, 0.3353, 0.6096], ["La", 0.0253, 0.4844, 0.374], ["O", 0.9588, 0.6096, 0.5631], ["Sc", 0.815, 0.616, 0.3765], ["O", 0.2949, 0.9244, 0.3665], ["O", 0.5217, 0.7481, 0.676], ["O", 0.3171, 0.4571, 0.6514], ["O", 0.622, 0.5526, 0.635], ["O", 0.5479, 0.1617, 0.7995], ["Sc", 0.7359, 0.0601, 0.3908], ["O", 0.8462, 0.8532, 0.6768], ["O", 0.8561, 0.3204, 0.7409], ["O", 0.059, 0.0986, 0.4527], ["O", 0.0045, 0.7177, 0.7965], ["O", 0.0137, 0.566, 0.8893], ["O", 0.5836, 0.3185, 0.4985], ["O", 0.8471, 0.4855, 0.4227], ["Sc", 0.9072, 0.4116, 0.5825], ["O", 0.4265, 0.9818, 0.5847], ["La", 0.5619, 0.8464, 0.5074], ["La", 0.4385, 0.2162, 0.3829], ["O", 0.9455, 0.965, 0.5459], ["O", 0.897, 0.0797, 0.3428], ["O", 0.2578, 0.8043, 0.6649], ["O", 0.6593, 0.8127, 0.5819], ["Sc", 0.926, 0.8799, 0.4669], ["Sc", 0.5297, 0.3489, 0.5777], ["O", 0.3312, 0.2399, 0.7971], ["O", 0.5983, 0.4817, 0.392], ["O", 0.5113, 0.8478, 0.8627], ["La", 0.7568, 0.9917, 0.6401], ["O", 0.563, 0.4139, 0.7365], ["Sc", 0.1255, 0.0507, 0.587], ["Sc", 0.7349, 0.2872, 0.4578], ["Sc", 0.7914, 0.8915, 0.3073], ["O", 0.1218, 0.1651, 0.6446], ["Sc", 0.5707, 0.5005, 0.4695], ["La", 0.2656, 0.6165, 0.6945], ["O", 0.3272, 0.1608, 0.5551], ["O", 0.2412, 0.9512, 0.8614], ["O", 0.7546, 0.5176, 0.3088], ["O", 0.141, 0.5355, 0.7766], ["Sc", 0.8948, 0.6721, 0.2659], ["Sc", 0.9474, 0.5265, 0.7647], ["O", 0.6189, 0.8973, 0.3436], ["O", 0.929, 0.2756, 0.8556], ["O", 0.3297, 0.8608, 0.776], ["O", 0.697, 0.6945, 0.2533], ["Sc", 0.4088, 0.0168, 0.6565], ["Sc", 0.4583, 0.0815, 0.516], ["Sc", 0.0754, 0.1882, 0.3836], ["O", 0.4425, 0.3091, 0.2961], ["Sc", 0.1006, 0.9023, 0.3407], ["La", 0.6562, 0.6534, 0.714], ["O", 0.9068, 0.2187, 0.5985], ["Sc", 0.4846, 0.6164, 0.6038], ["Sc", 0.9521, 0.6036, 0.4857], ["Sc", 0.5681, 0.5175, 0.3086], ["O", 0.9637, 0.8779, 0.2861], ["O", 0.0972, 0.5009, 0.6237], ["O", 0.367, 0.8734, 0.4914], ["O", 0.597, 0.06, 0.684], ["O", 0.7895, 0.6654, 0.4867], ["O", 0.889, 0.586, 0.7022], ["O", 0.0188, 0.6816, 0.3261], ["La", 0.3245, 0.2708, 0.7013], ["Sc", 0.2484, 0.191, 0.4888], ["La", 0.2309, 0.7132, 0.8438], ["O", 0.4914, 0.6496, 0.4525], ["O", 0.8879, 0.2413, 0.4232], ["O", 0.9181, 0.3928, 0.5082], ["La", 0.1582, 0.3478, 0.83], ["O", 0.5095, 0.6769, 0.7791], ["La", 0.8312, 0.7204, 0.5835], ["O", 0.4413, 0.583, 0.3274], ["O", 0.1332, 0.6333, 0.4453], ["O", 0.6196, 0.1638, 0.3994], ["La", 0.6933, 0.3359, 0.6855], ["O", 0.5851, 0.508, 0.8558], ["H", 0.3553, 0.8946, 0.3511], ["H", 0.9936, 0.5707, 0.194], ["H", 0.342, 0.2662, 0.2924], ["H", 0.6619, 0.6924, 0.2197], ["H", 0.9759, 0.4652, 0.8845], ["H", 0.27, 0.0032, 0.8927], ["H", 0.1208, 0.0618, 0.8601], ["H", 0.5048, 0.8997, 0.891]]}, "definitions": "The barrier for holes is the channel's valence edge less the insulator's, and that for electrons is the insulator's conduction edge less the channel's. By our own rule, the glass's valence edge passes over one filled level for every 20 anions, which in oxides usually puts it 0.2 to 0.7 eV under the highest, and with nitrogen can put it further. Its conduction edge passes over up to as many empty levels that are spread over fewer than ten atoms.", "run_times": ["r²SCAN and HSE06 on the channel in our DFT code, 2 runs (3 to 12 atoms): 8 to 30 s each on 16 vCPUs (AMD EPYC, Intel Xeon).", "melt, quench and vibrations of the glass with PET-MAD, 6 runs (100 atoms): 1,692 to 2,012 s each on 4 vCPUs (AMD EPYC).", "r²SCAN relaxation of the glass in our DFT code, 6 runs (100 atoms): 200 to 399 s each on 16 vCPUs (AMD EPYC, Intel Xeon).", "levels of the glass in our DFT code, once with HSE06 and twice with dielectric-dependent PBE0, 6 runs (100 atoms): 235 to 506 s each on 16 vCPUs (AMD EPYC, Intel Xeon).", "melt and quench of the film with PET-MAD, 16 runs (122 atoms): 839 to 2,504 s each on 4 vCPUs (AMD EPYC, Intel Xeon).", "relaxation of the sheet on the film with PET-MAD and D3, 16 runs (158 atoms): 248 to 758 s each on 4 vCPUs (AMD EPYC, Intel Xeon).", "r²SCAN+rVV10 relaxation of the stack in our DFT code, 15 runs (158 atoms): 78 to 184 s each on 16 vCPUs (AMD EPYC, Intel Xeon).", "r²SCAN+rVV10 relaxation of the stack in our DFT code, with no result as it stopped with an error, 2 runs: 358 to 585 s each on 16 vCPUs (AMD EPYC)."]}